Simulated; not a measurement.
{"formula": "PrAuIn", "space_group": "P-62m", "property": "Bader charges", "method": {"name": "r²SCAN, with Bader's analysis of the density", "program": "our DFT code", "known_error": "In our tests on ten compounds of lanthanides with 4f in the core, our DFT code's charge on the lanthanide was 0.03 to 0.08 e higher than VASP's, and no other element's differed by more."}, "notes": ["Sites are numbered by element in the order of the structure's list, and are given only where an element's atoms differ by 0.05 e or more.", "A Bader charge is not an oxidation state: in a salt it's usually smaller, and in an alloy it also counts how the atoms share the space.", "Our own script averages the atoms' charges, and gives any maximum of the density on a bond between two like atoms of a non-metal or metalloid to those atoms.", "Electrons between the atoms, as in an electride, count as an atom's unless the density has a maximum there.", "The values leave out spin–orbit coupling.", "The remaining notes are on the crystal's structure and ground state.", "Pr is calculated as trivalent, with its 4f electrons held in the core, so their moment and levels are left out. Its PAW file is pslibrary's, regenerated with an added f projector that was set by agreement with VASP.", "The ground state's values with spin–orbit coupling are our DFT code's without it, plus the changes that VASP finds in r²SCAN, since our DFT code can't add it with our PAW files that hold 4f electrons in the core."], "caution": "The crystal's structure or ground state is in some doubt; see the notes after the results.", "values": {"mean_charges_e": {"Pr": 1.54, "Au": -1.5, "In": -0.04}, "charges_of_unlike_sites_e": {"Au1": -1.37, "Au2": -1.57}, "mean_basin_volumes_Å3": {"Pr": 21.6, "Au": 28.7, "In": 24.0}}, "structure": {"cell": {"a": 7.801, "c": 4.226}, "sites": [["Pr", "3f", 0.411, 0, 0], ["Au", "1a", 0, 0, 0], ["Au", "2d", "1/3", "2/3", 0.5], ["In", "3g", 0.7503, 0, 0.5]], "relaxed_in": "r²SCAN", "starting_structure": "a measured one from the Crystallography Open Database"}, "ground_state": {"method": "r²SCAN", "program": "our DFT code", "energy_above_hull_meV_per_atom": 0, "magnetic_order_without_4f_moments": "none"}, "notes_on_the_results": {"notes": ["The remaining notes are on the crystal's structure and ground state.", "Learned potentials relaxed some other structures of this formula and put them higher, and DFT didn't calculate them, so one may still be lower."]}, "run_times": {"this_property": ["Our DFT code, r²SCAN single point with Bader charges (9 atoms, 588 k-points): 50 s on 4 vCPUs (AMD EPYC)."]}}